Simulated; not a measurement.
{"formula": "Ge3SeS2", "space_group": "P2_1/m", "property": "point defect", "of": {"defect": "S on Ge's site", "site": ["Ge", "2e", 0.3393, 0.25, 0.8312]}, "method": {"name": "r²SCAN+rVV10 supercell at one k-point, searched from several starting structures in PBEsol, corrected for its size, and set against HSE06's band edges", "program": "VASP 6.6.1, with our DFT code for the band edges and the permittivity, and pydefect 0.10.1 for the correction"}, "notes": ["Charges from +2 to −2 were calculated, in a supercell of 72 atoms whose images lie 11.6 Å apart. There, at one mean-value k-point, away from Γ, VASP relaxed 20 defect structures with PBEsol, and then, with r²SCAN+rVV10, the best at each charge that the defect held. A relaxation stops, often at its first step in the second functional, once it is predicted to gain under 4 meV more in the first or 8 meV in the second, and that gain is counted. One that runs out of steps may have up to 50 meV left. The size correction (after Kumagai and Oba) uses a static permittivity of 18 to 32 by axis. Of three sites it is on the one that is lowest at a charge of +2, by 0.10 and 0.31 eV in PBEsol. Its other charges were started only there, and on another site its levels may differ.", "Only the nearest neighbours are listed, so longer bonds may be left out."], "caution": "Some of these results are doubtful; see the notes after them.", "structure": {"cell": {"a": 5.785, "b": 3.664, "c": 12.435, "beta": 98.87}, "sites": [["Ge", "2e", 0.1215, 0.25, 0.1519], ["Ge", "2e", 0.255, 0.25, 0.4931], ["Ge", "2e", 0.3393, 0.25, 0.8312], ["Se", "2e", 0.5227, 0.25, 0.2841], ["S", "2e", 0.7333, 0.25, 0.9491], ["S", "2e", 0.9478, 0.25, 0.6117]], "relaxed_in": "r²SCAN+rVV10", "starting_structure": "a calculated one from the Alexandria database"}, "values": {"host_band_gap_eV": 0.9, "stable_charges": [0, -2], "further_charges_may_be_stable": true, "transition_levels": [{"charges": "0/-2", "above_valence_band_eV": 0.14, "below_conduction_band_eV": 0.76}], "formation_energy_with_fermi_level_at_valence_band_top_eV": {"0": 1.84, "-2": 2.13}, "formation_energy_with_fermi_level_in_mid_gap_eV": 1.23, "growth_for_these_energies": {"favours_the_defect": "most", "chemical_potentials_from_elements_at_0_K_eV": {"S": -0.6, "Ge": 0.0}, "in_equilibrium_with": ["the phases into which the crystal would decompose, in its place", "elemental Ge", "solid GeS₂ from the Materials Project"]}}, "ground_state": {"method": "r²SCAN+rVV10", "program": "our DFT code", "energy_above_hull_meV_per_atom": 64, "magnetic_order": "none"}, "notes_on_the_results": {"notes": ["Aligned by the mean electrostatic potential, HSE06's valence-band top lies 0.14 eV below r²SCAN+rVV10's, and its conduction-band bottom 0.19 eV above r²SCAN+rVV10's, whose gap is 0.57 eV with the supercell's settings. Unless it is said below, a deep level stays put while those edges move, so its depth changes by that edge's shift.", "The level (0/−2) takes more than one electron at once, but there the charge −1 lies 0.07 eV higher by a hydrogen-like estimate, so near that a negative U isn't shown.", "At a charge of 0, it has 2 Se at 2.24 Å, where Ge had 1 S at 2.51 Å and 2 Se at 2.53 Å (of which 1 S is now 3.19 Å away), and lies 0.4 Å off the site. At a charge of −2, it has 1 Se at 2.23 Å and 1 Ge at 2.37 Å, where Ge had 1 S at 2.51 Å and 2 Se at 2.53 Å (of which 1 Se is now 3.19 Å away and 1 S is now 3.28 Å away), and lies 0.7 Å off the site.", "These energies put the crystal 64 meV per atom above its competing phases of other formulas, so it is taken as level with them, which narrows the chemical potentials' range or fixes them.", "By a count of its electrons it could be a donor, but no run at a positive charge gave a state that is counted. r²SCAN's valence band lies above HSE06's, and may cover a donor level. So any level near that band may be wrong, and a positive charge may be stable.", "No growth is in equilibrium with so unstable a crystal. Its own atoms' chemical potentials are on average 0.06 eV higher than those that are used, and one element's may be many times that, which would shift the formation energies, but not the levels.", "The remaining notes are on the crystal's structure and ground state.", "At its size, the gap in r²SCAN+rVV10 is typically 20 to 40% too narrow, by our tests, and can be under half the real one."], "on_the_method": {"known_error": "This sort of defect wasn't checked systematically, but donors' levels deeper than 0.1 eV were 0.4 eV from measured ones on average, and anion vacancies' 0.6 eV; formation energies were 0.5 eV off for Schottky and Frenkel pairs, nearly all in halides, and a like calculation of neutral oxygen vacancies was 0.8 eV off."}}, "run_times": {"this_property": ["Our DFT code, r²SCAN single point, 2 runs (12 atoms): 9 s (40 k-points) and 20 s (144 k-points) on 4 vCPUs (AMD EPYC).", "Our DFT code, r²SCAN single point with band energies (12 atoms, 100 k-points, bands at 148 k-points): 15 s on 16 vCPUs (AMD EPYC).", "Our DFT code, r²SCAN single point with band energies, 2 runs (12 atoms, 100 k-points): 17 s (bands at 22 k-points) and 17 s (bands at 30 k-points) on 4 vCPUs (AMD EPYC).", "Our DFT code, HSE06 single point with band energies (12 atoms, 70 k-points, bands at 6 k-points): 3.4 min on 16 vCPUs (AMD EPYC).", "Our DFT code, r²SCAN single point with band energies (12 atoms, 70 k-points, bands at 4 k-points): 19 s on 4 vCPUs (AMD EPYC).", "Our DFT code, r²SCAN DFPT Γ-point phonons, permittivity and Born charges with their ground state (12 atoms, 100 k-points, further k-points of its own for the field's response): 1.7 min on 16 vCPUs (AMD EPYC).", "pydefect, finite-size charge corrections, 16 runs: 2 to 3 s each on 4 vCPUs, summing to 38 s.", "Its runs, timed or not, include those on the perfect crystal, and any on an element, but not those behind its hull of competing phases."]}}